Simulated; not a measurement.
{"formula": "Ba4AsPO", "space_group": "Cmcm", "property": "Seebeck coefficient against doping and temperature", "of": {"carriers": "electrons"}, "method": {"name": "Boltzmann equation at a constant relaxation time, on HSE06's bands with spin–orbit coupling, as our own script fitted them to its levels and r²SCAN's", "program": "The DFT code and BoltzTraP2 26.3.1", "known_error": "In our tests on 16 doped crystals with gaps under 1 eV in r²SCAN, it missed 66 measured coefficients by 20 μV/K in the median, and nine in ten by under 70. Our checks add no k-points between the lines that a note describes, so a value can occasionally be off by several times what they show, above all where many bands cross near an edge, as in a supercell."}, "notes": ["Each mass is that of one parabolic band with as many electrons and the same conductivity or Seebeck coefficient.", "The values without an axis are for grains of all orientations side by side.", "While one sign of carrier conducts, the coefficient depends on how the relaxation time changes with energy, and not on its length. The second set of values has scattering in proportion to the density of states, which in doped crystals missed measurements by more, nearly always falling short, and sometimes had the wrong sign.", "The highest power factor is sought among the dopings of 10¹⁷ to 10²¹ per cm³ that give the coefficient the carriers' own sign, and leave the Fermi level within 0.5 eV of the gap.", "Doping only moves the Fermi level in the static crystal's bands, which is crude at 10²¹ per cm³. Phonon drag and polarons are left out, and whether the crystal can be so doped or so heated isn't calculated."], "caution": "Some of these results are doubtful; see the notes after them.", "values": {"net_doping_per_cm3": [1e+18, 1e+19, 1e+20, 1e+21], "seebeck_coefficient_microvolt_per_K": {"300 K": [-350, -166, -50, null], "600 K": [-443, -250, -95, null], "900 K": [-500, -306, -134, null]}, "seebeck_coefficient_with_scattering_by_density_of_states_microvolt_per_K": {"300 K": [-302, -122, -21, null], "600 K": [-387, -195, -44, null], "900 K": [-437, -242, -70, null]}, "seebeck_coefficient_by_axis_microvolt_per_K": {"a": {"300 K": [-350, -166, -50, null], "600 K": [-443, -251, -96, null], "900 K": [-502, -308, -138, null]}, "b": {"300 K": [-353, -168, -48, null], "600 K": [-442, -249, -81, null], "900 K": [-487, -291, -106, null]}, "c": {"300 K": [-350, -165, -50, null], "600 K": [-443, -250, -96, null], "900 K": [-502, -308, -138, null]}}, "conductivity_over_relaxation_time_1e18_per_ohm_m_s": {"300 K": [0.093, 0.91, 7.4, null], "600 K": [0.084, 0.83, 7.0, null], "900 K": [0.075, 0.74, 6.4, null]}, "conductivity_over_relaxation_time_by_axis_1e18_per_ohm_m_s": {"a": {"300 K": [0.12, 1.2, 9.7, null], "600 K": [0.11, 1.1, 9.2, null], "900 K": [0.099, 0.97, 8.5, null]}, "b": {"300 K": [0.036, 0.35, 3.0, null], "600 K": [0.033, 0.32, 2.7, null], "900 K": [0.029, 0.28, 2.3, null]}, "c": {"300 K": [0.12, 1.2, 9.6, null], "600 K": [0.11, 1.1, 9.1, null], "900 K": [0.099, 0.97, 8.4, null]}}, "undoped_seebeck_coefficient_microvolt_per_K": {"600 K": -342, "900 K": -329}, "undoped_seebeck_coefficient_with_scattering_by_density_of_states_microvolt_per_K": {"600 K": -728, "900 K": -587}, "undoped_seebeck_coefficient_by_axis_microvolt_per_K": {"a": {"600 K": -310, "900 K": -313}, "b": {"600 K": -572, "900 K": -441}, "c": {"600 K": -314, "900 K": -316}}, "undoped_conductivity_over_relaxation_time_1e18_per_ohm_m_s": {"600 K": 3.4e-05, "900 K": 0.0032}, "undoped_conductivity_over_relaxation_time_by_axis_1e18_per_ohm_m_s": {"a": {"600 K": 4.5e-05, "900 K": 0.0043}, "b": {"600 K": 1.2e-05, "900 K": 0.0011}, "c": {"600 K": 4.5e-05, "900 K": 0.0042}}, "undoped_carriers_of_each_sign_per_cm3": {"600 K": 270000000000000.0, "900 K": 3.1e+16}, "fermi_level_above_the_conduction_band_bottom_eV": {"300 K": [-0.04, 0.04, 0.21, null], "600 K": [-0.14, -0.01, 0.19, null], "900 K": [-0.26, -0.08, 0.16, null]}, "conductivity_mass_in_electron_masses": {"300 K": [0.3, 0.31, 0.38, null], "600 K": [0.33, 0.34, 0.4, null], "900 K": [0.37, 0.38, 0.44, null]}, "seebeck_mass_in_electron_masses": {"300 K": [0.33, 0.33, 0.36, null], "600 K": [0.34, 0.34, 0.36, null], "900 K": [0.35, 0.36, 0.38, null]}, "highest_power_factor_over_relaxation_time_1e10_W_per_m_K2_s": {"300 K": 2.5, "600 K": 6.8, "900 K": 12}, "doping_at_that_power_factor_per_cm3": {"300 K": 2e+19, "600 K": 5e+19, "900 K": 8e+19}, "seebeck_coefficient_at_that_power_factor_microvolt_per_K": {"300 K": -134, "600 K": -138, "900 K": -146}, "gap_of_these_bands_eV": 1.19}, "structure": {"cell": {"a": 7.232, "b": 17.072, "c": 7.236}, "sites": [["Ba", "4c", 0, 0.0708, 0.25], ["Ba", "4c", 0, 0.4232, 0.25], ["Ba", "8d", 0.25, 0.25, 0], ["As", "4c", 0, 0.6135, 0.25], ["P", "4c", 0, 0.8847, 0.25], ["O", "4c", 0, 0.2551, 0.25]], "relaxed_in": "r²SCAN+rVV10", "starting_structure": "a calculated one from the Alexandria database"}, "ground_state": {"method": "r²SCAN+rVV10", "program": "dft", "energy_above_hull_meV_per_atom": 8, "magnetic_order": "none"}, "notes_on_the_results": {"notes": ["The bands are r²SCAN's, corrected by a fit to HSE06's own levels at 36 k-points. Near the edges the fit misses a point that is left out of it by about 6 meV, on average.", "The bands have a gap of 1.19 eV, against a gap of 0.91 eV in r²SCAN with spin–orbit coupling.", "Within 0.3 eV of their bottom, the conduction bands have minima at the zone-boundary point k = (0, 1, 0) (one valley). Here k is in the reciprocal axes of the conventional cell. Valleys with a barrier of under 15 meV between them count as one. Where two bands cross, the interpolation can make the crossing look like a valley.", "The sums count the calculated bands' states within 1.2 eV of the band edges, with BoltzTraP2's limit on the Fermi function's argument (fd._FD_XMAX) set to 60. For the second set, our script finds the mean squared velocity at each energy in bins of 0.005 meV, on up to eight randomly shifted k-meshes.", "BoltzTraP2 interpolated the bands from 293 k-points that symmetry leaves distinct, and misses further points near the edges by about 3 meV. The crystal's lattice planes lie up to 8.5 Å apart, so each k-point near a band edge was put on a line of 12 across the zone, at right angles to those planes. As a check, the sums were repeated with lines of half as many, and with a Fourier series that is smoother from one line to the next, each time with other random shifts. That changes the given tables of Seebeck coefficients and conductivities by 2% or less, with a coefficient's size taken as at least 86 μV/K and at most 500.", "The undoped values hang on the gap, and the coefficient above all on the assumption that electrons and holes have the same relaxation time. At 600 and 900 K they hold only for a perfect crystal, since a real one's defects can outnumber so few carriers. At 300 K so few carriers cross the gap that they aren't given.", "A null Seebeck coefficient at one doping is where the Fermi level would lie over 0.5 eV beyond the gap, which wasn't calculated.", "The remaining notes are on the crystal's structure and ground state.", "At its size, the gap in r²SCAN+rVV10 is typically 20 to 40% too narrow, by our tests, and can be under half the real one."]}, "run_times": {"this_property": ["r²SCAN single point, 2 runs (14 atoms): 14 s (24 k-points) and 21 s (90 k-points) on 4 vCPUs (AMD EPYC).", "r²SCAN single point with band energies (14 atoms, 24 k-points, bands at 48 k-points): 12 s on 16 vCPUs (AMD EPYC).", "r²SCAN single point with band energies (14 atoms, 24 k-points, bands at 4 k-points): 13 s on 4 vCPUs (AMD EPYC).", "r²SCAN+SOC single point with band energies, 6 runs (14 atoms, 24 k-points): from 14 s (bands at 6 k-points) to 82 s (bands at 82 k-points) on 16 vCPUs, summing to 3.0 min.", "Gaussian-process model of a hybrid's correction to the bands, 3 runs: 1 s each on 4 vCPUs (AMD EPYC), summing to 3 s.", "HSE06+SOC single point with band energies, 3 runs (14 atoms, 15 k-points, light settings): from 64 s (bands at 9 k-points) to 2.5 min (bands at 12 k-points) on 32 vCPUs, summing to 4.7 min.", "r²SCAN+SOC single point with band energies, 2 runs (14 atoms, 24 k-points, bands at 94 k-points): 77 s to 3.3 min each on 16 vCPUs (Intel Xeon).", "BoltzTraP2, band interpolation and Boltzmann transport, 3 runs (14 atoms, 16 bands): from 10 s to 15 s (both of those: 293 irreducible k-points) on 4 vCPUs (AMD EPYC), summing to 35 s.", "BoltzTraP2, band interpolation and search for valleys (14 atoms, 16 bands, 111 irreducible k-points): 3 s on 4 vCPUs (AMD EPYC).", "Together these used 4.7 vCPU-hours."]}}